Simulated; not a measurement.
{"formula": "TlH2Cl3", "space_group": "C2/c", "property": "orbital make-up of the electronic states", "method": {"name": "r²SCAN, with Löwdin's projections of the states", "program": "our DFT code", "known_error": "In our tests on 61 crystals, our DFT code and VASP agreed within 0.05 eV on a centre and 1 point on a share nine times in ten, but another choice of orbitals often changes a share by 10 to 60% of itself, and typically moves a centre by 0.1 eV, or by 0.3 for an early metal's d and 0.7 for a metal's p."}, "notes": ["Our DFT code projects the states on free atoms' orbitals, made orthogonal by Löwdin's method, and our own script averages over energy, so counts and shares are approximate.", "A shell's centre is the mean energy of the middle 80% of its filled states, over all its element's atoms, and its marks are the means around their 10% and 90% points. Its count includes its share of the bonds, so a formally empty shell has one too.", "Energies are from the valence-band top, and states are counted down to −12 eV, or −17 for Tl 6s, Tl 6p and Cl 3p. A shell may have gaps between its marks, so its centre is a mean and needn't be a level. Weight in a distant band can pull a mark far out, and the centre too.", "The shares of the highest filled and the lowest empty state are means over any states that are degenerate with them. Those within 0.3 eV can differ, since a flatter band nearby can outweigh that state.", "The rest of the states lies in shells that aren't named, such as most elements' outer s, or in no orbital, as between the atoms.", "These states are calculated without spin–orbit coupling, which would split Tl 6p.", "The remaining notes are on the crystal's structure and ground state.", "Without spin–orbit coupling, the gap in r²SCAN of a halide of Tl or Pb is typically about 10% too narrow.", "With spin–orbit coupling a gap in r²SCAN is usually too narrow, so it needn't be nearer the real one than the gap without."], "caution": "The crystal's structure or ground state is in some doubt; see the notes after the results.", "values": {"filled_shells": {"Tl 6s": {"electrons_per_atom": 2.0, "centre_eV": -2.68, "lower_mark_eV": -3.9, "upper_mark_eV": -0.3}, "Tl 6p": {"electrons_per_atom": 0.6, "centre_eV": null, "lower_mark_eV": null, "upper_mark_eV": -0.9}, "H 1s": {"electrons_per_atom": 0.5, "centre_eV": -5.16, "lower_mark_eV": -5.4, "upper_mark_eV": -4.5}, "Cl 3p": {"electrons_per_atom": 5.4, "centre_eV": -1.7, "lower_mark_eV": -5.0, "upper_mark_eV": -0.5}}, "shares_within_0.3_eV_of_the_valence_band_top_percent": {"Cl 3p": 70, "Tl 6s": 28, "Tl 6p": 1}, "shares_within_0.3_eV_of_the_conduction_band_bottom_percent": {"Tl 6p": 84, "Cl 3p": 4, "H 1s": 1, "the rest": 10}, "shares_of_the_highest_filled_state_percent": {"Cl 3p": 67, "Tl 6s": 32, "Tl 6p": 1}, "shares_of_the_lowest_empty_state_percent": {"Tl 6p": 84, "Cl 3p": 3, "H 1s": 1, "the rest": 12}}, "structure": {"cell": {"a": 11.044, "b": 7.788, "c": 6.975, "beta": 113.88}, "sites": [["Tl", "4e", 0, 0.2225, 0.25], ["H", "8f", 0.1264, 0.3321, 0.733], ["Cl", "4e", 0, 0.8263, 0.25], ["Cl", "8f", 0.2021, 0.5542, 0.183]], "relaxed_in": "r²SCAN", "starting_structure": "a calculated one from the Alexandria database"}, "ground_state": {"method": "r²SCAN", "program": "our DFT code", "energy_above_hull_meV_per_atom": 5, "magnetic_order": "none"}, "notes_on_the_results": {"notes": ["Part of Tl 6p lies far down, among the s bands, which pull its lower mark down to −14.6 eV, and can pull its centre too, which comes out at −4.01 eV, so neither is given as a value.", "The remaining notes are on the crystal's structure and ground state.", "The crystal's relaxation moved far from the starting structure."]}, "run_times": {"this_property": ["Our DFT code, r²SCAN single point with density of states (12 atoms, 4×4×4 k-mesh, 9×9×9 k-mesh for the density of states): 14 s on 16 vCPUs (Intel Xeon)."]}}